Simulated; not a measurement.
{"formula": "Bi3Te2Se", "space_group": "P-3m1", "property": "optical response and colour of a metal", "method": {"name": "r²SCAN+rVV10", "program": "dft", "known_error": "In our tests on 21 metals, its reflectance near 633 nm missed the measured one by 4 percentage points in the median, but by 19 to 28 in copper, TiN and AuAl₂, and in an earlier test by 38 in VN."}, "notes": ["The spectrum is that of independent particles, without local fields or spin–orbit coupling. The free electrons' damping isn't calculated, but taken as 0.1 eV. The transitions between bands are smeared by 0.1 eV, and their lifetimes, which would smooth peaks and dips, are left out.", "A reflectance is a flat surface's at normal incidence, and the colour is that of its mirror reflection in daylight. They and ε are means over polarisations. The film is free-standing and has that mean ε, and the sunlight is AM1.5G. The sphere is far smaller than the wavelength, and a value for a range is a mean over photon energy.", "Local fields would change ε most for light polarised perpendicular to its layers."], "caution": "Some of these results are doubtful; see the notes after them.", "structure": {"cell": {"a": 4.358, "c": 24.228}, "sites": [["Bi", "2c", 0, 0, 0.1334], ["Bi", "2d", "1/3", "2/3", 0.3028], ["Bi", "2d", "1/3", "2/3", 0.5347], ["Te", "2d", "1/3", "2/3", 0.062], ["Te", "2d", "1/3", "2/3", 0.7814], ["Se", "2c", 0, 0, 0.3627]], "relaxed_in": "r²SCAN+rVV10", "starting_structure": "a calculated one from the Open Quantum Materials Database"}, "values": {"unscreened_plasma_energy_of_free_electrons_eV": null, "polarisation_of_plasmon_and_onset": "none, as they are those of the mean ε", "lowest_plasmon_eV": null, "interband_onset_eV": null, "reflectance_percent": {"450 nm": 70, "550 nm": 63, "633 nm": 61, "650 nm": 60}, "permittivity_at_633_nm": {"ε1": 19, "ε2": 40}, "interband_ε2": {"0.5 eV": 20, "0.75 eV": 24, "1 eV": 20, "1.25 eV": 20, "1.5 eV": 25, "2 eV": 40, "3 eV": 20, "5 eV": 2.8}, "colour_CIELAB": {"L*": 84, "a*": 0, "b*": -6, "C*": 6}, "sunlight_absorbed_by_an_opaque_piece_percent": 41, "daylight_through_a_10_nm_film_percent": 9, "width_of_hyperbolic_range_eV": 0.0, "absorption_of_a_small_sphere_in_water_um2_per_um3": {"400 to 700 nm": 6.9, "700 to 1350 nm": 2.1}, "mean_interband_ε2_from_800_to_2500_nm": 22}, "ground_state": {"method": "r²SCAN+rVV10", "program": "dft", "energy_above_hull_meV_per_atom": 26, "magnetic_order": "none"}, "notes_on_the_results": {"notes": ["In this method it is a semimetal, whose few free carriers depend on how the Fermi level is smeared. Their plasma energy comes out about 0.2 eV (0.2 across c and 0.1 along c), which is too rough to count as a value, and the plasmon gets none either.", "Up to 8 eV, the mean ε₂ of the transitions between bands has local peaks of 42 at 2.4 eV and 5.4 at 7.4 eV. It is already over 1 at 0.3 eV, the lowest energy that is looked at, so no onset is given.", "At 633 nm, depending on the polarisation, it reflects 63% across c and 57% along c, a contrast of 6 points.", "The absorption of a small sphere of it in water has no strong, clear peak between 0.5 and 5 eV, but rises to 186 μm² per μm³ by 5 eV. The sphere's plasmon needs ε₁ near −3.5 and a small ε₂.", "From 2.30 eV to 2.53 eV, ε₁ is negative for one polarisation and positive for another, and that is the widest of several such stretches. But to count as hyperbolic it has to be larger in size than ε₂ in both, and no such range is 0.05 eV wide. Within that stretch it comes nearest at 2.44 eV, where ε is −5.8 + 38i across c and 7.9 + 49i along c.", "The remaining notes are on the crystal's structure and ground state.", "Another structure of this formula, one from OQMD in space group P-3m1 too but with its atoms arranged differently, lies 25 meV per atom below the crystal.", "The ground state's bands, in r²SCAN+rVV10, touch or overlap only slightly, and that functional can close a real gap.", "Spin–orbit coupling takes the ground state's density of states at the Fermi level from 0.02 to 0.04 per eV per atom."]}, "run_times": {"this_property": ["r²SCAN+rVV10 single point with independent-particle optics (12 atoms, 144 k-points, 106 empty bands, k·p interpolation between the k-points): 54 min on 4 vCPUs (AMD EPYC)."]}}